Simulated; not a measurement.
{"formula": "BaTa2O6", "space_group": "Pmma", "property": "surface energy and band edges", "of": {"face": "(2 0 1)", "termination": "half a plane of O, with TaO at 0.50 Å beneath it as cut"}, "method": {"name": "r²SCAN on a slab, with HSE06 for the band edges that are marked so", "program": "dft", "known_error": "In our tests on ten faces, ionisation energies were on average 0.4 eV off in HSE06 and 0.8 in r²SCAN, and up to 1.1 and 1.7 too low (MgO), and seven faces' affinities 0.3 and 0.4 eV off on average, and up to 0.9 and 1.2; the surface energy is untested."}, "notes": ["The band edges are the crystal's own, and leave out the face's states in the gap.", "The cut leaves half of one plane on each side, and a face that ends in a whole plane can have very different values.", "The slab is bare and stoichiometric. A learned potential (PET-OMat) chose its cut and starting positions, from which r²SCAN relaxed it, with its middle held. A reconstruction may have been missed.", "The values leave out spin–orbit coupling.", "The remaining notes are on the crystal's structure and ground state.", "In a wide-gap oxide of Ti, V, Nb, Ta, Mo or W, the gap in r²SCAN is typically 0 to 15% below the measured edge of absorption, by our tests."], "caution": "Some of these results are doubtful; see the notes after them.", "values": {"surface_energy_J_per_m2": 1.17, "ionisation_energy_eV": 6.72, "electron_affinity_eV": 3.66, "ionisation_energy_hse06_eV": 7.45, "electron_affinity_hse06_eV": 3.39, "gap_at_face_eV": 2.88, "filled_surface_states_above_valence_top_eV": 0.19, "tensile_surface_stress_averaged_over_directions_N_per_m": 2.8, "outer_atoms_move_out_from_slab_middle_A": {"O": {"least": -0.34, "greatest": 0.46}}}, "structure": {"cell": {"a": 10.467, "b": 3.922, "c": 6.194}, "sites": [["Ba", "2e", 0.25, 0, 0.1848], ["Ta", "4j", 0.0759, 0.5, 0.7151], ["O", "2b", 0, 0.5, 0], ["O", "2f", 0.25, 0.5, 0.8377], ["O", "4i", 0.0815, 0, 0.7205], ["O", "4j", 0.1083, 0.5, 0.3975]], "relaxed_in": "r²SCAN", "starting_structure": "a calculated one from the Open Quantum Materials Database", "slab": {"atoms": 180, "thickness_A": 20.0, "surface_cell": {"a": 7.84, "b": 16.22, "gamma": 90.0}}}, "ground_state": {"method": "r²SCAN", "program": "dft", "energy_above_hull_meV_per_atom": 24, "magnetic_order": "none"}, "notes_on_the_results": {"notes": ["Relaxed in a learned potential, the crystal itself gains a little by distorting, which may have lowered this surface energy by up to 0.08 J/m².", "The gap at the face isn't converged with thickness: a thinner slab's is at most 2.36 eV.", "The surface stress isn't converged with thickness: a thinner slab gives 1.7 N/m.", "The cut breaks 6.3 Ba–O (2.79 Å) and 6.3 Ta–O (1.94 to 1.97 Å) bonds per nm², besides 12.6 Ba–O (3.37 to 3.52 Å) contacts, for the two new faces together.", "Another cut of this face, which the learned potential puts about as low or lower, wasn't calculated to the end or failed a check.", "The remaining notes are on the crystal's structure and ground state.", "The crystal lies 24 meV per atom above another structure of this formula, one built by analogy with a form of BaNb₂O₆, in space group Pbam."]}, "run_times": {"this_property": ["The learned potential PET-OMat, first guess at the structure, which DFT may not use (18 atoms): 9 s on 4 vCPUs (Intel Xeon).", "The learned potential PET-OMat, screening and relaxations of candidate slabs, 3 runs (at most 128 atoms): from 3.6 min (1 face) to 13 min (12 faces) on 16 vCPUs, summing to 21 min.", "r²SCAN relaxation in a fixed cell, 8 runs (cell with vacuum): from 24 s (36 atoms, 10 k-points, 7 steps) to 1.9 min (180 atoms, 3 k-points, 9 steps) on 16 vCPUs (AMD EPYC), summing to 6.9 min.", "r²SCAN single point, 12 runs: from 18 s (72 atoms, 4 k-points, cell with vacuum) to 4.1 min (90 atoms, 56 k-points, cell with vacuum) on 16 vCPUs, summing to 12 min.", "r²SCAN single point, 8 runs: from 16 s (18 atoms, 48 k-points) to 60 s (36 atoms, 12 k-points, cell with vacuum) on 4 vCPUs, summing to 3.7 min.", "r²SCAN single point with band energies, 4 runs (cell with vacuum): from 36 s (54 atoms, 12 k-points, bands at 21 k-points) to 3.2 min (180 atoms, 6 k-points, bands at 14 k-points) on 16 vCPUs (AMD EPYC), summing to 6.1 min.", "r²SCAN single point with band energies, 2 runs (18 atoms, 30 k-points, bands at 1 k-point): 8 s each on 4 vCPUs (AMD EPYC).", "HSE06 single point with band energies (18 atoms, 30 k-points, bands at 4 k-points): 19 s on 16 vCPUs (AMD EPYC).", "HSE06 single point, 4 runs (cell with vacuum): from 27 s (36 atoms, 4 k-points) to 2.0 min (108 atoms, 2 k-points) on 16 vCPUs (AMD EPYC), summing to 5.5 min.", "Together these used 14 vCPU-hours.", "These runs were for 5 cuts of its faces together."]}}